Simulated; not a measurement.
{"formula": "CmSeCl", "space_group": "Pnma", "property": "relaxed structure and formation energy", "method": {"name": "r²SCAN", "program": "dft", "known_error": "On compounds of Pa to Cm in our tests, with or without rVV10, it missed over 50 measured formation enthalpies by 0.07 to 0.08 eV per atom and 147 volumes by 2.2% on average."}, "notes": ["DFT took every step of the relaxation. No distortion of lower symmetry was looked for, except any that an order of spins or orbitals brings, so the crystal may be unstable against one.", "The values with spin–orbit coupling rest on a further run, with no atom moved and the spins started along c. All the others leave it out. With Pa to Cm we haven't tested the coupling's effect on the formation energy against measurement, and it can differ much between functionals and between programs.", "The hull is built from a list of measured and predicted phases of these elements, in the same method. Most of those were relaxed by a learned potential and then loosely by DFT, which in a few left the potential's cell as it was.", "In our tests the cohesive energies of Th to Cm missed by up to 1 eV per atom.", "The density takes Cm's mass number as 247.", "Nearly all the compounds of Cm from which the hull is built are copies of like elements' compounds, so a missing competing phase is likelier than usual.", "Curium has no stable isotope, so this crystal is radioactive.", "Its gap is called direct or indirect in the zone of the magnetic cell, which is twice as large as the crystal's primitive cell and folds its bands.", "The gap in r²SCAN is typically 20 to 30% too narrow, by our tests.", "With spin–orbit coupling a gap in r²SCAN is usually too narrow, so it needn't be nearer the real one than the gap without.", "r²SCAN can choose the wrong magnetic order, or give one to a crystal that really has none."], "caution": "Some of these results are doubtful; see the notes after them.", "structure": {"cell": {"a": 7.493, "b": 4.221, "c": 8.955}, "sites": [["Cm", "4c", 0.2414, 0.25, 0.1337], ["Se", "4c", 0.0398, 0.25, 0.8311], ["Cl", "4c", 0.1367, 0.25, 0.4406]], "relaxed_in": "r²SCAN", "before_relaxation": {"source": "a guess, made by putting other elements into another crystal's structure, with its cell estimated from like compounds, by learned potentials and a fit to DFT's volumes", "space_group": "Pnma", "cell": {"a": 7.442, "b": 4.24, "c": 8.879}, "sites": [["Cm", "4c", 0.2451, 0.25, 0.1349], ["Se", "4c", 0.0401, 0.25, 0.8324], ["Cl", "4c", 0.1363, 0.25, 0.4401]]}}, "values": {"formation_energy_eV_per_atom": -2.251, "energy_above_hull_meV_per_atom": 29, "cohesive_energy_eV_per_atom": 4.79, "band_gap_eV": 1.76, "gap_is_direct": true, "least_direct_gap_eV": 1.76, "density_g_per_cm3": 8.48, "volume_Å3_per_atom": 23.6, "magnetic_order": "antiferromagnetic", "kind_of_order_is_decided_in_this_method": true, "net_moment_μB_per_formula_unit": 0.0, "formation_energy_with_spin_orbit_eV_per_atom": -2.221, "band_gap_with_spin_orbit_eV": 1.64, "dimensions_of_bonding": 3, "is_polar": false, "nearest_neighbours_Å": {"Cm–Cl": 2.86, "Cm–Se": 3.0}, "neighbours": {"Cm": "4 Cl (1 at 2.86, 2 at 2.88 and 1 at 3.04 Å) and 5 Se (2 at 3.00, 1 at 3.10 and 2 at 3.20 Å)", "Se": "5 Cm (2 at 3.00, 1 at 3.10 and 2 at 3.20 Å)", "Cl": "4 Cm (1 at 2.86, 2 at 2.88 and 1 at 3.04 Å)"}, "lowest_mixture_of_other_formulas": [{"formula": "Cm2Se3", "space_group": "Pnma", "share_of_atoms": 0.556, "formation_energy_eV_per_atom": -2.061, "structure_is_by_analogy": true}, {"formula": "CmCl3", "space_group": "P6_3/m", "share_of_atoms": 0.444, "formation_energy_eV_per_atom": -2.553}], "energy_above_that_mixture_meV_per_atom": 29}, "notes_on_the_results": {"notes": ["Through its 5 Se and 4 Cl, Cm shares faces with 4 Cm, edges with 8 Cm, and corners with 4 Cm.", "The formation energy is relative to antiferromagnetic distorted double hcp Cm, trigonal Se and Cl₂ molecules.", "Another structure of this formula, one built by analogy with a form of NdSeCl, in space group Pnma too but with its atoms arranged differently, lies 28 meV per atom below the crystal. That structure has a formation energy of −2.279 eV per atom and 28.3 Å³ per atom, and is listed with 12 atoms in its primitive cell. On its own mesh of k-points, that structure's gap is 2.2 eV in r²SCAN (a full calculation may find another magnetic order, and a gap that differs by about 1 eV).", "The relaxed crystal is itself among the listed phases, one built by analogy with a form of LaSeCl.", "Its band edges weren't searched for again with spin–orbit coupling, so its gap with that may be too wide."]}, "run_times": {"relaxation_and_ground_state": ["r²SCAN single point, 11 runs (spin-polarised): from 38 s (12 atoms, 54 k-points, light settings) to 92 s (24 atoms, 16 k-points, light settings) on 4 vCPUs (Intel Xeon), summing to 11 min.", "r²SCAN single point, 4 runs (spin-polarised): from 13 s to 44 s (both of those: 12 atoms, 144 k-points) on 16 vCPUs, summing to 1.9 min.", "r²SCAN relaxation (12 atoms, 32 k-points, spin-polarised, 7 steps): 86 s on 16 vCPUs (Intel Xeon).", "r²SCAN single point with band energies, 3 runs (24 atoms, spin-polarised): from 40 s (72 k-points, bands at 5 k-points) to 2.5 min (72 k-points, bands at 56 k-points) on 16 vCPUs, summing to 4.1 min.", "r²SCAN+SOC single point with band energies (24 atoms, 3×3×3 k-mesh, bands at 12 k-points): 7.2 min on 16 vCPUs (AMD EPYC).", "Together these used 4.6 vCPU-hours."]}}